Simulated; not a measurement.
{"formula": "Sc4IrPd2Zn", "space_group": "R-3m", "property": "Bader charges", "method": {"name": "r²SCAN, with Bader's analysis of the density", "program": "our DFT code", "known_error": "In our tests on over 100 crystals, our DFT code's and VASP's mean charges of an element differed by 0.01 e in the median, and by about 0.3 e at most, in perchlorates, where our DFT code's match a calculation with all the electrons."}, "notes": ["A Bader charge is not an oxidation state: in a salt it's usually smaller, and in an alloy it also counts how the atoms share the space.", "Our own script averages the atoms' charges, and gives any maximum of the density on a bond between two like atoms of a non-metal or metalloid to those atoms.", "Electrons between the atoms, as in an electride, count as an atom's unless the density has a maximum there.", "The values leave out spin–orbit coupling."], "structure": {"cell": {"a": 4.634, "c": 22.843}, "sites": [["Sc", "6c", 0, 0, 0.1212], ["Sc", "6c", 0, 0, 0.3719], ["Ir", "3a", 0, 0, 0], ["Pd", "6c", 0, 0, 0.2485], ["Zn", "3b", 0, 0, 0.5]], "relaxed_in": "r²SCAN", "starting_structure": "a calculated one from the Alexandria database"}, "values": {"mean_charges_e": {"Sc": 1.58, "Ir": -2.17, "Pd": -1.59, "Zn": -0.98}, "mean_basin_volumes_Å3": {"Sc": 10.8, "Ir": 27.6, "Pd": 24.8, "Zn": 21.3}}, "ground_state": {"method": "r²SCAN", "program": "our DFT code", "energy_above_hull_meV_per_atom": 4, "magnetic_order": "none"}, "run_times": {"this_property": ["Our DFT code, r²SCAN single point with Bader charges (8 atoms, 784 k-points): 21 s on 4 vCPUs (AMD EPYC)."]}}